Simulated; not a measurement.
{"material": "Ag(111) on TiSi-ended Ti₅Si₃(10−11) (Mn₅Si₃ structure)", "family": "metal films on silicides and a germanide", "design": {"metal": "Ag(111)", "substrate": "Ti5Si3(10-11):TiSi"}, "interface": "Ag(111) on TiSi-ended Ti₅Si₃(10−11) (Mn₅Si₃ structure)", "metal_structure": "fcc", "model": "A clean film on a clean face, at 0 K. It is strained to a common cell with at least six of its atoms to a layer, and never to a smaller one or a multiple of that, even where the two lattices match, so it usually meets the face at many different sites. The work of adhesion is the work to part them, or twice the metal's surface energy if that is less. The contact angle follows from it by the Young–Dupré equation.", "method": "r²SCAN+rVV10 with PAW at 450 eV, in the DFT code. The learned potential PET-MAD searched for the face's reconstruction and the film's placing, and DFT relaxed the lowest that it found, with the ceramic's lower half held and the film's outer layers rigid. There is no dipole correction. Each material's crystal and surface energy, and an insulator's band edges, were calculated once beforehand, and aren't among this design's timed runs.", "check_against_measurements": {"summary": "No measurement of wetting was found for these crystals, so the values are unchecked. On insulating oxides and halides, the same method's changes were 0.73 J/m² off, against 0.84 for predicting none.", "properties": {}}, "warnings": ["This face's ending names its highest atoms, or an ionic crystal's highest cation, which needn't make up its whole outer plane."], "caution": "Some of these results are doubtful; see the notes after them.", "work_of_adhesion_J_per_m2": 2.34, "work_to_part_J_per_m2": 2.34, "work_to_part_before_sides_relax_J_per_m2": 3.01, "work_to_part_by_PET_MAD_J_per_m2": 1.94, "given_back_as_sides_relax_J_per_m2": {"film": 0.57, "ceramic": 0.1}, "contact_angle_degrees": 27, "metal_surface_energy_J_per_m2": 1.24, "ceramic_surface_energy_mean_of_both_faces_J_per_m2": 2.6, "first_layer_above_highest_ceramic_atom_angstrom": 1.37, "first_layer_to_nearest_ceramic_atom": {"Ag–Ti": {"least_angstrom": 2.65, "mean_angstrom": 2.93, "film_atoms": 17, "film_atoms_near_the_least": 13, "near_means_within_angstrom": 0.35}, "Ag–Si": {"least_angstrom": 2.43, "mean_angstrom": 2.92, "film_atoms": 17, "film_atoms_near_the_least": 11, "near_means_within_angstrom": 0.35}}, "in_the_top_angstrom_of_a_cell_of_the_bare_face": "3 Ti and 3 Si", "area_angstrom2": 122.1, "film_principal_strains": [0.0294, -0.0301], "angle_as_laid_between_film_shortest_in_plane_bond_and_face_shortest_repeat_degrees": 20.2, "k_mesh": [4, 2, 1], "crystals": ["Ti₅Si₃ is indexed in P63/mcm, with a = 7.432 Å, c = 5.100 Å, as DFT relaxed it. It started from the Crystallography Open Database's entry 1541130, which PET-MAD relaxed first."], "structure_relaxed_by_PET_MAD": {"cell_angstrom": [[3.064, 6.771, 0.0], [-14.963, 6.771, 0.0], [0.0, 0.0, 31.16]], "elements": ["Ti", "Ti", "Ti", "Ti", "Si", "Si", "Ti", "Ti", "Ti", "Ti", "Si", "Si", "Ti", "Ti", "Si", "Si", "Ti", "Ti", "Ti", "Ti", "Si", "Si", "Ti", "Ti", "Ti", "Ti", "Si", "Si", "Ti", "Ti", "Si", "Si", "Ti", "Ti", "Ti", "Ti", "Si", "Si", "Ti", "Ti", "Ti", "Ti", "Si", "Si", "Ti", "Ti", "Si", "Si", "Ti", "Ti", "Ti", "Ti", "Si", "Si", "Ti", "Ti", "Ti", "Ti", "Si", "Si", "Ti", "Ti", "Si", "Si", "Ti", "Ti", "Ti", "Ti", "Si", "Si", "Ti", "Ti", "Ti", "Ti", "Si", "Si", "Ti", "Ti", "Si", "Si", "Ti", "Ti", "Ti", "Ti", "Si", "Si", "Ti", "Ti", "Ti", "Ti", "Si", "Si", "Ti", "Ti", "Si", "Si", "Ag", "Ag", "Ag", "Ag", "Ag", "Ag", "Ag", "Ag", "Ag", "Ag", "Ag", "Ag", "Ag", "Ag", "Ag", "Ag", "Ag", "Ag", "Ag", "Ag", "Ag", "Ag", "Ag", "Ag", "Ag", "Ag", "Ag", "Ag", "Ag", "Ag", "Ag", "Ag", "Ag", "Ag", "Ag", "Ag", "Ag", "Ag", "Ag", "Ag", "Ag", "Ag", "Ag", "Ag", "Ag", "Ag", "Ag", "Ag", "Ag", "Ag", "Ag", "Ag", "Ag", "Ag", "Ag", "Ag", "Ag", "Ag", "Ag", "Ag", "Ag", "Ag", "Ag", "Ag", "Ag", "Ag", "Ag", "Ag"], "positions_angstrom": [[-3.651, 2.605, 5.5], [-9.601, 9.376, 5.5], [1.181, 2.77, 5.7], [-4.768, 9.541, 5.7], [-0.786, 6.891, 5.846], [-9.8, 6.891, 5.846], [1.796, 7.247, 5.846], [-7.218, 7.247, 5.846], [-5.739, 4.661, 6.399], [-11.688, 11.432, 6.399], [-4.654, 7.025, 6.165], [-13.667, 7.025, 6.165], [-2.682, 5.23, 6.44], [-8.632, 12.001, 6.44], [-1.295, 3.04, 6.533], [-7.244, 9.811, 6.533], [-2.668, 8.343, 7.215], [-11.682, 8.343, 7.215], [0.328, 4.964, 7.283], [-8.686, 4.964, 7.283], [-4.104, 3.46, 7.873], [-10.054, 10.23, 7.873], [-2.686, 1.252, 7.895], [-8.636, 8.023, 7.895], [0.307, 1.906, 8.243], [-5.643, 8.677, 8.243], [2.285, 6.273, 8.226], [-6.728, 6.273, 8.226], [-4.134, 5.951, 8.548], [-13.148, 5.951, 8.548], [-1.558, 6.375, 8.6], [-10.572, 6.375, 8.6], [-6.443, 3.924, 9.23], [-12.392, 10.694, 9.23], [-1.888, 3.914, 9.218], [-7.838, 10.685, 9.218], [-3.666, 8.21, 9.786], [-12.68, 8.21, 9.786], [-1.084, 8.627, 9.914], [-10.098, 8.627, 9.914], [0.384, 5.937, 10.229], [-8.629, 5.937, 10.229], [-1.565, 1.589, 10.231], [-7.514, 8.36, 10.231], [-5.594, 6.61, 10.554], [-14.608, 6.61, 10.554], [-4.212, 4.385, 10.652], [-10.162, 11.156, 10.652], [0.378, 2.912, 11.241], [-5.582, 9.676, 11.257], [-2.567, 6.249, 11.219], [-11.576, 6.255, 11.217], [2.028, 4.781, 11.835], [-7.005, 4.779, 11.839], [-2.555, 9.314, 11.886], [-11.549, 9.308, 11.912], [-2.567, 3.225, 12.229], [-8.522, 9.991, 12.273], [-0.626, 7.562, 12.228], [-9.611, 7.545, 12.227], [-1.098, 0.525, 12.575], [-7.035, 7.298, 12.583], [-4.453, 7.698, 12.645], [-13.486, 7.708, 12.647], [-0.315, 5.249, 13.286], [-9.343, 5.22, 13.306], [-4.78, 5.23, 13.219], [-10.715, 11.999, 13.271], [-0.648, 2.798, 13.874], [-6.591, 9.521, 13.922], [-4.027, 9.945, 13.934], [-13.044, 9.973, 13.926], [-2.505, 7.261, 14.244], [-11.492, 7.278, 14.135], [-4.471, 2.913, 14.194], [-10.441, 9.66, 14.306], [0.473, 7.916, 14.544], [-8.571, 7.885, 14.611], [1.895, 5.694, 14.652], [-7.079, 5.649, 14.582], [-2.552, 4.24, 15.177], [-8.467, 10.864, 15.303], [-5.416, 7.514, 15.214], [-14.528, 7.616, 15.215], [-0.832, 6.101, 15.853], [-9.934, 6.106, 15.836], [0.489, 3.909, 16.097], [-8.531, 3.94, 16.109], [-5.384, 4.52, 16.122], [-11.392, 11.28, 16.121], [-3.502, 8.964, 16.25], [-12.471, 8.952, 16.235], [-4.037, 1.938, 16.522], [-9.959, 8.734, 16.856], [-1.45, 2.248, 16.506], [-7.261, 8.962, 16.478], [0.28, 8.038, 18.764], [2.848, 12.142, 18.419], [2.878, 9.287, 18.648], [-2.46, 9.504, 18.668], [-0.128, 13.281, 16.982], [0.178, 10.803, 18.254], [-4.775, 11.174, 18.764], [-5.176, 8.394, 18.278], [-2.225, 12.422, 18.64], [-7.173, 12.81, 18.435], [-7.549, 9.981, 18.671], [-4.516, 13.344, 17.133], [-9.624, 14.509, 18.715], [-9.379, 13.12, 16.473], [-6.85, 18.195, 18.566], [-12.253, 13.243, 18.221], [-9.547, 17.282, 18.536], [1.186, 9.416, 20.987], [0.997, 6.548, 20.938], [3.837, 10.589, 20.926], [-1.272, 10.967, 20.891], [-1.485, 8.155, 20.941], [1.33, 12.175, 20.806], [-3.763, 12.596, 20.974], [-3.969, 9.759, 21.011], [-1.053, 13.784, 20.804], [-6.166, 14.19, 20.692], [-6.454, 11.397, 20.961], [-3.513, 15.338, 20.894], [-8.607, 15.778, 20.929], [-8.833, 12.964, 20.895], [-9.088, 10.158, 20.974], [-11.337, 14.553, 20.946], [-11.525, 11.79, 20.894], [2.202, 10.71, 23.307], [2.001, 7.922, 23.307], [1.8, 5.134, 23.307], [-0.258, 12.304, 23.307], [-0.459, 9.516, 23.307], [-0.66, 6.728, 23.307], [-2.718, 13.897, 23.307], [-2.92, 11.109, 23.307], [-3.121, 8.321, 23.307], [-5.179, 15.49, 23.307], [-5.38, 12.702, 23.307], [-5.581, 9.914, 23.307], [-7.639, 17.083, 23.307], [-7.84, 14.295, 23.307], [-8.042, 11.507, 23.307], [-10.301, 15.888, 23.307], [-10.502, 13.1, 23.307], [0.294, 8.055, 25.66], [3.156, 12.038, 25.66], [2.955, 9.25, 25.66], [-2.167, 9.648, 25.66], [0.696, 13.631, 25.66], [0.495, 10.843, 25.66], [-4.627, 11.242, 25.66], [-4.828, 8.454, 25.66], [-1.965, 12.436, 25.66], [-7.087, 12.835, 25.66], [-7.288, 10.047, 25.66], [-4.426, 14.03, 25.66], [-9.548, 14.428, 25.66], [-9.749, 11.64, 25.66], [-6.886, 15.623, 25.66], [-12.209, 13.233, 25.66], [-9.346, 17.216, 25.66]]}, "structure_relaxed_by_DFT": {"cell_angstrom": [[3.064, 6.771, 0.0], [-14.963, 6.771, 0.0], [0.0, 0.0, 31.16]], "elements": ["Ti", "Ti", "Ti", "Ti", "Si", "Si", "Ti", "Ti", "Ti", "Ti", "Si", "Si", "Ti", "Ti", "Si", "Si", "Ti", "Ti", "Ti", "Ti", "Si", "Si", "Ti", "Ti", "Ti", "Ti", "Si", "Si", "Ti", "Ti", "Si", "Si", "Ti", "Ti", "Ti", "Ti", "Si", "Si", "Ti", "Ti", "Ti", "Ti", "Si", "Si", "Ti", "Ti", "Si", "Si", "Ti", "Ti", "Ti", "Ti", "Si", "Si", "Ti", "Ti", "Ti", "Ti", "Si", "Si", "Ti", "Ti", "Si", "Si", "Ti", "Ti", "Ti", "Ti", "Si", "Si", "Ti", "Ti", "Ti", "Ti", "Si", "Si", "Ti", "Ti", "Si", "Si", "Ti", "Ti", "Ti", "Ti", "Si", "Si", "Ti", "Ti", "Ti", "Ti", "Si", "Si", "Ti", "Ti", "Si", "Si", "Ag", "Ag", "Ag", "Ag", "Ag", "Ag", "Ag", "Ag", "Ag", "Ag", "Ag", "Ag", "Ag", "Ag", "Ag", "Ag", "Ag", "Ag", "Ag", "Ag", "Ag", "Ag", "Ag", "Ag", "Ag", "Ag", "Ag", "Ag", "Ag", "Ag", "Ag", "Ag", "Ag", "Ag", "Ag", "Ag", "Ag", "Ag", "Ag", "Ag", "Ag", "Ag", "Ag", "Ag", "Ag", "Ag", "Ag", "Ag", "Ag", "Ag", "Ag", "Ag", "Ag", "Ag", "Ag", "Ag", "Ag", "Ag", "Ag", "Ag", "Ag", "Ag", "Ag", "Ag", "Ag", "Ag", "Ag", "Ag"], "positions_angstrom": [[-3.651, 2.605, 5.5], [-9.601, 9.376, 5.5], [1.181, 2.77, 5.7], [-4.768, 9.541, 5.7], [-0.786, 6.891, 5.846], [-9.8, 6.891, 5.846], [1.796, 7.247, 5.846], [-7.218, 7.247, 5.846], [-5.739, 4.661, 6.399], [-11.688, 11.432, 6.399], [-4.654, 7.025, 6.165], [-13.667, 7.025, 6.165], [-2.682, 5.23, 6.44], [-8.632, 12.001, 6.44], [-1.295, 3.04, 6.533], [-7.244, 9.811, 6.533], [-2.668, 8.343, 7.215], [-11.682, 8.343, 7.215], [0.328, 4.964, 7.283], [-8.686, 4.964, 7.283], [-4.104, 3.46, 7.873], [-10.054, 10.23, 7.873], [-2.686, 1.252, 7.895], [-8.636, 8.023, 7.895], [0.307, 1.906, 8.243], [-5.643, 8.677, 8.243], [2.285, 6.273, 8.226], [-6.728, 6.273, 8.226], [-4.134, 5.951, 8.548], [-13.148, 5.951, 8.548], [-1.558, 6.375, 8.6], [-10.572, 6.375, 8.6], [-6.443, 3.924, 9.23], [-12.392, 10.694, 9.23], [-1.888, 3.914, 9.218], [-7.838, 10.685, 9.218], [-3.666, 8.21, 9.786], [-12.68, 8.21, 9.786], [-1.084, 8.627, 9.914], [-10.098, 8.627, 9.914], [0.384, 5.937, 10.229], [-8.629, 5.937, 10.229], [-1.565, 1.589, 10.231], [-7.514, 8.36, 10.231], [-5.594, 6.61, 10.554], [-14.608, 6.61, 10.554], [-4.212, 4.385, 10.652], [-10.162, 11.156, 10.652], [0.39, 2.905, 11.238], [-5.568, 9.668, 11.251], [-2.563, 6.248, 11.203], [-11.578, 6.254, 11.205], [2.024, 4.778, 11.848], [-7.009, 4.778, 11.86], [-2.55, 9.311, 11.884], [-11.545, 9.307, 11.905], [-2.561, 3.216, 12.221], [-8.521, 9.98, 12.259], [-0.62, 7.552, 12.228], [-9.603, 7.533, 12.216], [-1.083, 0.526, 12.571], [-7.027, 7.298, 12.582], [-4.438, 7.686, 12.642], [-13.465, 7.693, 12.643], [-0.302, 5.247, 13.286], [-9.329, 5.222, 13.304], [-4.766, 5.213, 13.201], [-10.702, 11.976, 13.229], [-0.638, 2.798, 13.873], [-6.587, 9.523, 13.919], [-4.001, 9.923, 13.938], [-13.025, 9.946, 13.929], [-2.487, 7.248, 14.221], [-11.458, 7.256, 14.12], [-4.444, 2.89, 14.177], [-10.425, 9.641, 14.282], [0.494, 7.877, 14.54], [-8.561, 7.859, 14.6], [1.93, 5.679, 14.637], [-7.065, 5.637, 14.576], [-2.533, 4.225, 15.155], [-8.452, 10.874, 15.25], [-5.407, 7.531, 15.18], [-14.49, 7.62, 15.189], [-0.849, 6.092, 15.86], [-9.931, 6.081, 15.832], [0.518, 3.921, 16.074], [-8.512, 3.923, 16.069], [-5.342, 4.468, 16.101], [-11.353, 11.233, 16.096], [-3.498, 8.936, 16.272], [-12.449, 8.928, 16.241], [-4.02, 1.92, 16.5], [-9.924, 8.748, 16.831], [-1.407, 2.232, 16.466], [-7.249, 8.96, 16.463], [0.324, 8.027, 18.725], [2.84, 12.145, 18.38], [2.861, 9.285, 18.612], [-2.486, 9.471, 18.622], [-0.188, 13.236, 16.902], [0.174, 10.79, 18.237], [-4.781, 11.162, 18.707], [-5.23, 8.358, 18.205], [-2.214, 12.392, 18.598], [-7.147, 12.9, 18.427], [-7.527, 10.077, 18.603], [-4.472, 13.319, 17.085], [-9.65, 14.518, 18.67], [-9.386, 13.102, 16.465], [-6.879, 18.168, 18.532], [-12.248, 13.233, 18.093], [-9.579, 17.291, 18.483], [1.184, 9.425, 20.923], [1.011, 6.554, 20.88], [3.833, 10.593, 20.856], [-1.276, 10.956, 20.825], [-1.474, 8.147, 20.867], [1.342, 12.175, 20.772], [-3.753, 12.595, 20.905], [-3.965, 9.759, 20.94], [-1.055, 13.785, 20.747], [-6.175, 14.185, 20.749], [-6.448, 11.389, 20.895], [-3.514, 15.343, 20.788], [-8.615, 15.79, 20.858], [-8.825, 12.97, 20.826], [-9.084, 10.166, 20.899], [-11.341, 14.558, 20.883], [-11.526, 11.8, 20.828], [2.206, 10.72, 23.201], [2.005, 7.932, 23.201], [1.803, 5.144, 23.201], [-0.255, 12.313, 23.201], [-0.456, 9.525, 23.201], [-0.657, 6.737, 23.201], [-2.715, 13.906, 23.201], [-2.916, 11.118, 23.201], [-3.117, 8.33, 23.201], [-5.176, 15.5, 23.201], [-5.377, 12.712, 23.201], [-5.578, 9.924, 23.201], [-7.636, 17.093, 23.201], [-7.837, 14.305, 23.201], [-8.038, 11.517, 23.201], [-10.297, 15.898, 23.201], [-10.498, 13.11, 23.201], [0.297, 8.065, 25.554], [3.16, 12.048, 25.554], [2.959, 9.26, 25.554], [-2.163, 9.658, 25.554], [0.7, 13.641, 25.554], [0.498, 10.853, 25.554], [-4.624, 11.251, 25.554], [-4.825, 8.463, 25.554], [-1.962, 12.446, 25.554], [-7.084, 12.844, 25.554], [-7.285, 10.056, 25.554], [-4.422, 14.039, 25.554], [-9.544, 14.438, 25.554], [-9.745, 11.65, 25.554], [-6.883, 15.632, 25.554], [-12.206, 13.243, 25.554], [-9.343, 17.226, 25.554]]}, "notes_on_the_results": {"warnings": ["The first layer's atoms have moved sideways against one another by 0.8 Å in rms, so that layer has turned or rearranged under the rest of the film, and the results are for that structure. In PET-MAD this placing takes 1.94 J/m² to part, against a median of 1.89 for all 16.", "The first layer has been pulled out of shape. For 3 of its 17 Ag, the nearest atom of the film's other layers is 3.95 to 4.40 Å away, against 2.87 Å as it was laid. Parting the film just behind that layer wasn't calculated.", "The ceramic's top, from which the height is taken, is at its highest Ti, and 0.26 Å above the bare face's. Of the atoms in its outer 1 Å, 3 of 6 Ti have risen by 0.11 to 0.26 Å. The rest have kept their heights within 0.1 Å.", "Relaxed from where they part, the two sides would give 2.52 J/m². The work to part is less, since a side lies lower when it's relaxed as it was first made.", "In every placing that PET-MAD tried, some atom left its layer, so this interface is not abrupt."]}, "run_times": ["search of a film's placings with PET-MAD (164 atoms): 138 s on 16 vCPUs (Intel Xeon).", "r²SCAN+rVV10 relaxation of a slab, 5 runs (68 to 164 atoms): 104 to 1,798 s each on 16 vCPUs (AMD EPYC)."]}